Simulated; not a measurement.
{"formula": "C4H14F6N2O6P2U2", "space_group": "P2_1/c", "property": "orbital make-up of the electronic states", "method": {"name": "r²SCAN+rVV10, with Löwdin's projections of the states", "program": "our DFT code", "known_error": "In our tests on 61 crystals, our DFT code and VASP agreed within 0.05 eV on a centre and 1 point on a share nine times in ten, but another choice of orbitals often changes a share by 10 to 60% of itself, and typically moves a centre by 0.1 eV, or by 0.3 for an early metal's d and 0.7 for a metal's p."}, "notes": ["Our DFT code projects the states on free atoms' orbitals, made orthogonal by Löwdin's method, and our own script averages over energy, so counts and shares are approximate.", "A shell's centre is the mean energy of the middle 80% of its filled states, over all its element's atoms, and its marks are the means around their 10% and 90% points. Its count includes its share of the bonds, so a formally empty shell has one too.", "Energies are from the valence-band top, and states are counted down to −12 eV. A shell may have gaps between its marks, so its centre is a mean and needn't be a level. Weight in a distant band can pull a mark far out, and the centre too.", "In reality the 5f states of U are much changed by spin–orbit coupling and by correlation, which are left out, so their figures are only a rough guide.", "The shares of the highest filled and the lowest empty state are means over any states that are degenerate with them. Those within 0.3 eV can differ, since a flatter band nearby can outweigh that state.", "The rest of the states lies in shells that aren't named, such as most elements' outer s, or in no orbital, as between the atoms. Most metals' empty p shells aren't projected on, so their neighbours' counts and shares take in part of that weight.", "The d shell of U is wide enough to take in part of the neighbours' states, so its weight in the filled states can be too high.", "The remaining notes are on the crystal's structure and ground state.", "A partly filled 5f shell has several states in r²SCAN, and a calculation can end in one that is up to 0.1 eV per atom above the lowest, with another gap and another ranking of the magnetic orders.", "The ground state's moments on uranium are the spins alone, without the orbital moments that spin–orbit coupling brings. The real moments on uranium, and their order, may be quite different, or they may vanish.", "r²SCAN puts the filled 5f levels of uranium too high and the empty ones too low, so the real gap may be much wider than r²SCAN's.", "With spin–orbit coupling a gap in r²SCAN+rVV10 is usually too narrow, so it needn't be nearer the real one than the gap without.", "r²SCAN+rVV10 can choose the wrong magnetic order, or give one to a crystal that really has none."], "caution": "Some of these results are doubtful; see the notes after them.", "values": {"filled_shells": {"N 2p": {"electrons_per_atom": 3.1, "centre_eV": -8.4, "lower_mark_eV": -10.6, "upper_mark_eV": -4.8}, "H 1s": {"electrons_per_atom": 0.6, "centre_eV": -6.88, "lower_mark_eV": -10.3, "upper_mark_eV": -3.7}, "U 6d": {"electrons_per_atom": 1.2, "centre_eV": -6.2, "lower_mark_eV": -8.1, "upper_mark_eV": -4.1}, "U 5f": {"electrons_per_atom": 2.6, "centre_eV": -1.15, "lower_mark_eV": -5.5, "upper_mark_eV": 0.0}, "C 2p": {"electrons_per_atom": 2.7, "centre_eV": -6.68, "lower_mark_eV": -9.4, "upper_mark_eV": -4.6}, "P 3p": {"electrons_per_atom": 1.4, "centre_eV": -7.46, "lower_mark_eV": -9.4, "upper_mark_eV": -5.4}, "O 2p": {"electrons_per_atom": 4.9, "centre_eV": -4.85, "lower_mark_eV": -8.0, "upper_mark_eV": -3.1}, "F 2p": {"electrons_per_atom": 5.5, "centre_eV": -5.13, "lower_mark_eV": -6.4, "upper_mark_eV": -4.1}}, "shares_within_0.3_eV_of_the_valence_band_top_percent": {"U 5f": 93, "F 2p": 3, "O 2p": 2, "the rest": 1}, "shares_within_0.3_eV_of_the_conduction_band_bottom_percent": {"U 5f": 92, "F 2p": 3, "O 2p": 2, "U 6d": 1, "the rest": 1}, "shares_of_the_highest_filled_state_percent": {"U 5f": 90, "F 2p": 5, "O 2p": 3, "U 6d": 1, "the rest": 2}, "shares_of_the_lowest_empty_state_percent": {"U 5f": 94, "F 2p": 2, "O 2p": 2, "U 6d": 1, "the rest": 1}, "other_spins_edge_below_the_valence_band_top_eV": 2.79, "other_spins_edge_above_the_conduction_band_bottom_eV": 1.02, "top_and_bottom_have_opposite_spins": false}, "structure": {"cell": {"a": 7.277, "b": 10.672, "c": 9.162, "beta": 103.76}, "sites": [["N", "4e", 0.0465, 0.1277, 0.0408], ["H", "4e", 0.0211, 0.5928, 0.6907], ["H", "4e", 0.0209, 0.6389, 0.3721], ["H", "4e", 0.1138, 0.2098, 0.0236], ["H", "4e", 0.1987, 0.6726, 0.6263], ["H", "4e", 0.2643, 0.02, -0.0078], ["H", "4e", 0.2882, 0.0514, 0.1871], ["H", "4e", 0.541, 0.1825, 1.0284], ["U", "4e", 0.2738, 0.0026, 0.5897], ["C", "4e", 0.0955, 0.597, 0.6009], ["C", "4e", 0.1901, 0.0258, 0.0824], ["P", "4e", 0.427, 0.2384, 0.8996], ["O", "4e", 0.2701, 0.1893, 0.4502], ["O", "4e", 0.3421, 0.1318, 0.7936], ["O", "4e", 0.4491, 0.6766, 0.1694], ["F", "4e", 0.0325, 0.6035, 0.9353], ["F", "4e", 0.1396, 0.5952, 0.2457], ["F", "4e", 0.403, 0.5619, 0.8898]], "relaxed_in": "r²SCAN+rVV10", "starting_structure": "a measured one from the Crystallography Open Database"}, "ground_state": {"method": "r²SCAN+rVV10", "program": "our DFT code", "energy_above_hull_meV_per_atom": 68, "magnetic_order": "ferromagnetic", "kind_of_order_is_decided_in_this_method": false}, "notes_on_the_results": {"notes": ["What a shell has below the lowest energy that is counted, as in the 2s bands of N, O and F, is left out, so its count can be short. That limit may run through a band here, so the marks and centres of N 2p and H 1s may depend on it.", "The remaining notes are on the crystal's structure and ground state.", "The magnetic order is undecided, since the lowest states are too close to rank with confidence.", "The gap depends on the order: in r²SCAN+rVV10 and on the same k-points, another state, with opposed spins and no net moment, has a gap that is 0.07 eV wider.", "The ground state's band edges weren't searched for again with spin–orbit coupling, so its gap with that may be too wide."]}, "run_times": {"this_property": ["Our DFT code, r²SCAN+rVV10 single point with density of states (72 atoms, 48 k-points, 336-point k-mesh for the density of states, spin-polarised): 8.5 min on 16 vCPUs (AMD EPYC)."]}}